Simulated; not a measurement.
{"step": "SiHN(C(CH3)(NCH(CH3)2))(CH(CH3)2)* → iPr-amd* + SiH*", "abbreviations": {"iPr-amd": "N,N'-diisopropylacetamidinate, C8H17N2"}, "face": "CoSi₂(111)", "about": "Part of a network of reactions for the thermal atomic layer deposition of CoSi2 on itself. The slab was cut from the crystal at rev-vdW-DF2's lattice (a = 5.349 Å), and is 10.7 Å thick, with its lowest 50% of atoms held and Si outermost. In rev-vdW-DF2 it had the lowest surface energy of 18 endings of 9 low-index faces that aren't polar, each in its smallest cell, at chemical potentials midway between those of the film's equilibria with its two neighbouring solids. In rev-vdW-DF2's tests of this slab with Cl, CO and an adatom, a finer k-mesh than the energies' moved an energy of adsorption by up to 0.02 eV (1.6%), a wider cell (where the site was the same) by 0.01 eV (1.2%), and more held layers by 0.09 eV (7.5%), where the percentages are of those energies' mean size.", "method": "Plane-wave PAW DFT in our DFT code. rev-vdW-DF2 made the structures and vibrations, from starts that learned potentials proposed, and r²SCAN+rVV10, optB88-vdW and RPBE are single points on those structures. optB88-vdW is close kin to rev-vdW-DF2, so their agreement shows little, and RPBE has no dispersion, so it binds large fragments too weakly. A star marks what is adsorbed. Each fragment is alone in its cell on a clean face, where a film that grows is crowded and rough. Energies are electronic, with no zero-point energy unless they say so. The slab is Co48Si96, with its lowest 72 atoms held, in a cell of 1.49 nm² by 30 Å, with a dipole correction. Its k-mesh is 2×2 shifted for structures and 3×3 shifted for energies, which are extrapolated from a Gaussian smearing of 0.2 eV. Each energy had a search for lower electronic states. rev-vdW-DF2's also tested for a magnet, and the other methods have spin only where it found one. Wavenumbers are with the slab held still, so by the reduced mass the stretch of a bond to one of its atoms is too low, by up to about half where that atom is much the lighter. Reactants and products are each at their lowest found, and apart, from runs that aren't among those timed here. Atoms count as bonded within 1.22 times the sum of their covalent radii plus 0.1 Å, and hollows of different stacking aren't told apart.", "search": "The learned potential PET-MAD began 18 scans and 40 guesses with the bonds half made, and refined the lowest, which it also tried at 24 other places. Another learned potential climbed from 32 copies of the lowest tops. DFT tried 4 of the lowest paths, and a lower one may exist. Moves between sites and conformers are taken to be faster than the step. One calculator jumped between all these structures, which is the likely cause of any warning on its trajectory's energy.", "known_errors": ["Against 15 barriers of small molecules on Ru, Rh, Ir and NiAl, derived from measurements (three are those of functionals that match molecular beams, one of them RPBE), the mean absolute error was 0.41 eV (46% of the mean size) in rev-vdW-DF2, 0.50 (55%) in r²SCAN+rVV10, 0.35 (39%) in optB88-vdW and 0.16 (18%) in RPBE. On average rev-vdW-DF2 put the 7 from the gas 0.56 eV (77%) too low, the 5 splittings on the surface 0.29 eV (31%) too low and the 3 recombinations 0.28 eV (22%) too high. In rev-vdW-DF2, 29 differences between them of over 0.2 eV (0.87 on average) were 58% off, and 86% had the right sign. So rev-vdW-DF2 missed our pass mark (0.2 eV and 25%, with differences under 50% off and 85% right in sign). RPBE met it. Trends between faces are barely tested. No measured case had a halogen, a precursor or a large ligand, or was on Mo or a silicide.", "A random 162 steps were searched again on PET-MAD alone, about three times as hard and from another seed. In rev-vdW-DF2 its top was over 0.1 eV lower (about 14% of a typical barrier) in 24, and that much higher in 11. Only 10 of the lower ones were converged saddles that lead to the products, and those were at most 0.5 eV lower.", "As a test of the program alone, VASP made r²SCAN+rVV10 single points on the same structures for 1099 steps of smaller fragments without spin. Its barriers differed from our DFT code's by a mean 0.004 eV (0.6% of their mean size), and by at most 0.03."], "outcome": "The top is a saddle that was converged on DFT's forces, with a negative curvature along its mode. DFT relaxations from its two sides gave the structures before and after it. Those could stop at 0.05 eV/Å, so either may be a shelf and no true minimum.", "top_above_the_reactants_eV": {"rev-vdW-DF2": 1.05, "r²SCAN+rVV10": 1.11, "optB88-vdW": 1.1, "RPBE": 0.79, "range": "0.32 eV, 32% of their mean size (0.06 eV without RPBE)"}, "reaction_energy_eV": {"rev-vdW-DF2": -0.11, "r²SCAN+rVV10": -0.47, "optB88-vdW": 0.09, "RPBE": 0.1, "range": "0.57 eV, 296% of their mean size (0.56 eV without RPBE)", "signs": "differ"}, "rates": {"about": "By transition-state theory, at kT/h over the highest in free energy of the top and the two sides, with no tunnelling, diffusion or count of equivalent paths. Where two fragments meet, a constant is per site, and is to be multiplied by both coverages. The adsorbate's atoms vibrate harmonically on a rigid slab, with imaginary modes and those under 50 cm⁻¹ raised to that, which understates the entropy of what is loosely bound.", "°C": [200, 300, 400], "forward": {"rev-vdW-DF2_zero_point_change_to_the_top_eV": -0.06, "rev-vdW-DF2_prefactor_over_the_top_at_300_°C_per_s": "7.2e+12", "log10_rate_constant_per_s": {"rev-vdW-DF2": [2.2, 4.1, 5.5], "r²SCAN+rVV10": [1.6, 3.6, 5.0], "optB88-vdW": [1.7, 3.7, 5.1], "RPBE": [5.1, 6.5, 7.5], "range": [3.5, 2.9, 2.5], "range_without_RPBE": [0.6, 0.5, 0.5]}}, "backward": {"rev-vdW-DF2_zero_point_change_to_the_top_eV": -0.03, "rev-vdW-DF2_prefactor_over_the_top_at_300_°C_per_s": "6.5e+13", "log10_rate_constant_per_s": {"rev-vdW-DF2": [1.7, 3.9, 5.4], "r²SCAN+rVV10": [-2.8, 0.2, 2.2], "optB88-vdW": [3.4, 5.2, 6.6], "RPBE": [6.7, 8.0, 8.9], "range": [9.5, 7.8, 6.7], "range_without_RPBE": [6.2, 5.0, 4.4]}}}, "in_rev-vdW-DF2": {"apart": {"SiHN(C(CH3)(NCH(CH3)2))(CH(CH3)2)*": "N to 1 Si; Si to 1 Co and 2 Si", "iPr-amd*": "N to 1 Si; N to 1 Co and 1 Si", "SiH*": "Si to 3 Co and 4 Si"}, "along_the_path": {"before": {"eV_against_the_top_on_the_structures_mesh": -0.83, "parting_N17–Si18_Å": 1.82, "bonded": "N to 1 Si; Si to 1 Co and 2 Si"}, "top": {"eV_against_the_top_on_the_structures_mesh": 0.0, "parting_N17–Si18_Å": 2.59, "bonded": "N to 1 Si; Si to 3 Co and 4 Si"}, "after": {"eV_against_the_top_on_the_structures_mesh": -0.62, "parting_N17–Si18_Å": 3.98, "bonded": "N to 1 Si (×2); Si to 3 Co and 4 Si"}}, "at_the_top": {"bonds_to_the_slab_Å": {"N6–Si(s)": [1.78], "Si18–Co(s)": [2.42, 2.49, 2.71], "Si18–Si(s)": [2.43, 2.56, 2.6, 2.67]}, "own_bonds_Å": {"C1–C5": 1.51, "C5–N6": 1.4, "N6–C7": 1.49, "C7–C9": 1.53, "C7–C13": 1.53, "C5–N17": 1.29, "Si18–H19": 1.49, "N17–C20": 1.46, "C20–C22": 1.53, "C20–C26": 1.53}, "bader_charge_e": -0.36, "bader_charges_e": {"C1": 0.01, "C5": 1.02, "N6": -1.41, "C7": 0.33, "C9": 0.02, "C13": 0.01, "N17": -1.15, "Si18": 0.97, "C20": 0.37, "C22": 0.03, "C26": 0.02}, "work_function_eV": {"clean": 5.15, "with_it": 4.18}, "d_band_centre_of_the_bonded_atoms_when_clean_eV": -1.25, "largest_move_of_a_slab_atom_Å": 0.6, "wavenumbers_cm-1": "70i 40 56 58 82 93 109 122 137 147 169 178 209 224 237 247 252 263 270 292 318 366 394 422 461 476 492 524 561 669 742 806 816 869 896 897 916 924 928 977 1011 1032 1098 1107 1114 1133 1147 1161 1233 1283 1296 1322 1341 1344 1352 1362 1364 1386 1417 1424 1426 1429 1433 1440 1441 1446 1450 1458 1591 2134 2879 2886 2930 2933 2937 2941 2962 2996 3001 3001 3004 3005 3011 3017 3025 3029 3061", "structure_Å": "C1 0.00 0.00 4.20; H2 -0.65 -0.29 5.03; H3 -0.37 0.95 3.79; H4 1.01 0.17 4.60; C5 0.01 -1.05 3.11; N6 -1.08 -1.06 2.23; C7 -2.47 -1.03 2.76; H8 -3.10 -1.27 1.88; C9 -2.70 -2.16 3.76; H10 -2.42 -3.13 3.32; H11 -2.12 -2.02 4.68; H12 -3.76 -2.21 4.04; C13 -2.97 0.33 3.27; H14 -2.66 1.14 2.60; H15 -2.62 0.55 4.29; H16 -4.07 0.32 3.30; N17 0.97 -1.89 2.90; Si18 0.33 -3.55 1.02; H19 0.17 -4.16 2.36; C20 2.15 -1.96 3.77; H21 1.90 -1.60 4.78; C22 2.58 -3.42 3.90; H23 2.89 -3.83 2.93; H24 3.43 -3.50 4.59; H25 1.76 -4.05 4.29; C26 3.29 -1.11 3.21; H27 3.59 -1.48 2.22; H28 3.00 -0.05 3.11; H29 4.17 -1.16 3.87; Si(s) -0.96 -1.36 0.47; Si(s) 0.31 -3.68 -1.65; Co(s) -1.65 -3.43 -0.49; Co(s) 1.33 -5.46 -0.63; Co(s) 1.11 -1.85 -0.52; Si(s) 2.54 -3.63 0.01; Si(s) -0.87 -5.57 0.00"}}, "notes": ["Whatever has over nine atoms other than H is in a wider cell than the rest. Each energy is taken against its own cell's clean slab."], "run_times": ["a search for a fragment's poses with the learned potential PET-MAD (173 atoms): 1,988 s on 16 vCPUs (Intel Xeon).", "a search for a step's saddles with the learned potential PET-MAD (173 atoms): 2,781 s on 16 vCPUs (Intel Xeon).", "rev-vdW-DF2 search for a saddle and its ends in our DFT code, with the learned potential PET-MAD choosing the steps, 2 runs (173 atoms): 1,817 to 2,091 s each on 16 vCPUs (AMD EPYC, Intel Xeon).", "rev-vdW-DF2 relaxation of a slab in our DFT code (144 atoms): 66 s on 16 vCPUs (AMD EPYC).", "rev-vdW-DF2 single point on a slab in our DFT code, with a search for lower electronic states, 3 runs (144 to 173 atoms): 41 to 1,122 s each on 16 vCPUs (AMD EPYC, Intel Xeon).", "r²SCAN+rVV10 single point on a slab in our DFT code, with a search for lower electronic states, 2 runs (144 to 173 atoms): 256 to 380 s each on 16 vCPUs (AMD EPYC).", "optB88-vdW single point on a slab in our DFT code, with a search for lower electronic states, 2 runs (144 to 173 atoms): 76 to 102 s each on 16 vCPUs (AMD EPYC).", "RPBE single point on a slab in our DFT code, with a search for lower electronic states, 2 runs (144 to 173 atoms): 65 to 82 s each on 16 vCPUs (AMD EPYC).", "searches for saddles and their ends with a learned potential, and not DFT (173 atoms): 40 s on one shared H100.", "rev-vdW-DF2 force constants of an adsorbate by finite differences in our DFT code, 5 runs (173 atoms): 1,249 to 2,275 s each on 16 vCPUs (Intel Xeon)."]}